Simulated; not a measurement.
{"formula": "CsH", "space_group": "Fm-3m", "property": "the elastic constants, and the bulk, shear and Young's moduli", "method": {"name": "small strains, starting from the crystal as relaxed in RPBE", "program": "our DFT code", "run_in": "RPBE", "as_run": ["Our DFT code strained the relaxed crystal, in RPBE."], "in_general": "The cell is strained slightly along each independent direction, its atoms are relaxed, and the elastic constants are read from the stresses, in the ground state's own method and magnetic order. The moduli are Hill's means for a dense polycrystal at 0 K. They say how a perfect crystal gives at first, and nothing of when it yields or breaks. Our DFT code, VASP or ABINIT gives the forces and stresses, and our own scripts fit the constants to them. Outside our DFT code they also relax the atoms, and they correct VASP's stress for its cutoff."}, "notes": ["Our DFT code strained the relaxed crystal, in RPBE."], "values": {"bulk_modulus_in_GPa": 7, "shear_modulus_in_GPa": 6, "Young's_modulus_in_GPa": 14}, "structure": {"cell": {"a": 6.657}, "sites": [["Cs", "4a", 0, 0, 0], ["H", "4b", 0.5, 0.5, 0.5]], "relaxed_in": "RPBE", "starting_structure": "a measured one from the Crystallography Open Database"}, "notes_on_the_results": {"notes": ["Elastic constants in GPa (atoms relaxed under strains of about 1%): C₁₁ = 14.9, C₁₂ = 3.6, C₄₄ = 5.9.", "A polycrystal, by Hill's mean: bulk modulus 7.4 GPa, shear modulus 5.8 GPa, Young's modulus 13.8 GPa, Poisson's ratio 0.19."]}, "run_times": {"this_calculation": ["Our DFT code, RPBE relaxation in a fixed cell for the elastic constants, 2 runs (2 atoms, 6×6×6 k-mesh, 1 step): 1 s each on 4 vCPUs (AMD EPYC)."]}}